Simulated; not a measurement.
{"property": "adsorption energy", "adsorbate": "TiBr4", "adsorbate_name": "titanium tetrabromide", "adsorbate_formula": "Br4Ti", "surface": "bare RuAl(110)", "series": ["Adsorption of compounds of Ti on bare RuAl(110), changing the ligands", "Adsorption of TiBr4 on bare silicides and aluminides, changing the compound"], "definition": "The energy of the slab with one adsorbate, less those of the relaxed clean slab and the free adsorbate, so that a negative one means binding. It has no zero-point, thermal or spin–orbit term.", "method": "Plane-wave PAW DFT, with a dipole correction and Gaussian smearing of 0.2 eV, extrapolated to none. r²SCAN+rVV10 relaxed the slabs at a cutoff of 570 eV with a shifted 2×2 mesh, and their energies are single points with a Γ-centred 3×3 mesh. rev-vdW-DF2 and vdW-DF2 each relaxed the lowest structure and its references again, with no search of its own (so a looser form may be lower in it) and with the slab scaled to its own lattice, at 510 eV (570 for vdW-DF2). The free adsorbate is in a box, at Γ with 0.01 eV of smearing. The DFT code's cutoffs are the middle of a smooth edge, and its single points have its search for lower electronic states. The slab's runs have no spin, though r²SCAN+rVV10 would lower the clean one's free energy at this smearing by 0.04 eV by making it magnetic, which is probably an artefact.", "slab": "The slab was cut from the bulk crystal, with 4 atomic layers. The lowest 2 are held at the bulk's places. Its cell has 32 Ru and 32 Al, and one adsorbate on one side, which is 1.00 per nm².", "search": "The learned potential PET-MAD with D3 and another learned potential proposed poses from 208 starts and 48 further moves. DFT took a few steps in 13 trials, and went on to relax 4. The search was for the whole molecule, and didn't look for its reactions, whose products may lie much lower. Starts were put in contact, so a barrier may lie between the gas and a structure here.", "known_errors": "Against 16 measured energies of NH₃ and small organic molecules on Cu, Ag, Au and Pt, r²SCAN+rVV10 failed our check. It missed them by 0.22 eV on average (31% of their mean), always binding too strongly, and changes between like cases by 0.22 eV (42%). The other methods' errors in the energies were 11% in rev-vdW-DF2, 34% in vdW-DF2 and 55% in RPBE (4 cases). None of those adsorbates had Br or Ti. Against the RPA on its own structures, on Cu, Ru, Mo and TiN, r²SCAN+rVV10 bound molecules more strongly by 0.42 eV on average (44%, in 38 cases), and atoms and radicals by 0.45 eV (12%, in 17). rev-vdW-DF2 did so by 21% and 13%. In 70 random cases, two searches that were at least as thorough as this one differed by over 0.05 eV in five (by up to 1.2 eV, or about 50%), and in a sixth only one of them found a minimum with the molecule whole. So a lower structure is missed in a few per cent or more. In 25 cases, 1.3 to 2 times the area moved the energy by 0.02 eV on average (1%), and 0.19 at most. On ten metallic faces two more held layers moved CO's and O's energies by 0.06 eV on average (2%), and by 0.13 at most.", "doubts": ["Some of these results are doubtful; see the notes after them."], "adsorption_energy_eV": {"r²SCAN+rVV10": -3.9, "rev-vdW-DF2": -3.54, "vdW-DF2": -2.03}, "agreement": "The 3 functionals agree on the sign. They span 1.87 eV, or 48% of r²SCAN+rVV10's value.", "lower_product_from_another_start": {"about": "So in r²SCAN+rVV10 the whole adsorbate is at best metastable. The barrier to this wasn't calculated and may be high, and other products may lie lower.", "binding": "It is split into Br3Ti (bonded to the surface's Al and Ru) and Br (bonded to the surface's Ru). Within the adsorbate 1 Br–Ti bond opened.", "energy_from_the_same_zero_eV": {"r²SCAN+rVV10": -4.02, "rev-vdW-DF2": -3.64, "vdW-DF2": -2.16}}, "in_r²SCAN+rVV10": {"geometry": {"about": "A bond here is a distance within 0.4 Å of the sum of two covalent radii, or 0.3 Å with H.", "binding": "Its Ti is bonded to 1 Ru of the surface; 4 of its Br are each bonded to 1 Ru of the surface.", "bonds_to_the_surface": {"adsorbate Ti (which had bonds to 4 Br) to surface Ru": {"ang": [2.11], "bond_index_ICOBI": [1.69]}, "adsorbate Br (which had bonds to 1 Ti) to surface Ru": {"ang": [2.61, 2.61, 2.74, 2.74], "bond_index_ICOBI": [0.28, 0.28, 0.21, 0.21]}}, "height_of_its_lowest_Ti_over_the_outermost_Al_and_Ru_ang": 1.99, "its_most_changed_bonds_free_and_adsorbed_ang": {"Br–Ti": [[2.32, 2.762], [2.321, 2.762], [2.32, 2.558], [2.321, 2.557]]}, "largest_move_in_the_slab_but_for_H_ang": {"Ru": 0.13}, "shortest_distance_to_its_periodic_images_ang": 6.54}, "parts_of_the_energy_eV": {"straining_the_slab": 0.26, "straining_the_adsorbate": 3.82, "joining_the_two_in_those_shapes": -7.98}, "rVV10's_term_within_the_whole_eV": -0.81, "bader_charges_e": {"net_on_the_adsorbate's_atoms": -0.78, "at_its_closest_bonds_before_and_after": {"adsorbate Ti (which had bonds to 4 Br)": [1.87, 1.55], "adsorbate Br (which had bonds to 1 Ti)": [-0.47, -0.54], "surface Ru": [-1.84, -1.97]}}, "dipole_of_the_free_adsorbate_debye": 0.0, "work_function_clean_and_covered_eV": [4.82, 4.86], "d_band_centre_of_the_clean_site_from_the_fermi_level_eV": {"Ru": -0.92}, "vibrations": {"about": "Harmonic and unscaled. The slab is fixed but for atoms bonded to the adsorbate (unless 6.5 or more times as heavy as their partner), so some modes are partly the slab's. The zero-point change is with all of it fixed. The adsorbed list has only modes with over 12% of their kinetic energy on the adsorbate. Modes against the surface are rough, and those under 100 cm⁻¹ aren't listed.", "free_per_cm": [396, 395, 395, 232], "adsorbed_per_cm": [342, 267, 183, 168, 166, 163, 158, 148, 138, 127, 106], "change_of_zero_point_energy_on_adsorption_eV": 0.0}, "other_relaxed_structures": [{"binding": "Its Ti is bonded to 1 Al and 4 Ru of the surface; 4 of its Br are each bonded to 1 Ru of the surface.", "closest_bonds": ["adsorbate Ti (which had bonds to 4 Br) to surface Al, 2.50 Å", "adsorbate Br (which had bonds to 1 Ti) to surface Ru, 2.56 Å"], "energy_from_the_same_zero_eV": -3.41}], "structure": {"about": "In Å, from the slab's nearest atom, with z along the outward normal.", "cell_ang": [[11.907, 0.0, 0.0], [-5.954, 8.42, 0.0], [0.0, 0.0, 27.0]], "adsorbate": ["Ti 0.00 0.00 2.11", "Br -2.46 0.05 2.81", "Br 0.06 2.74 2.48", "Br 2.46 -0.05 2.81", "Br -0.05 -2.74 2.49"], "nearest_atoms_of_the_slab": ["Ru 0.00 0.00 0.00", "Ru 2.94 0.00 0.25", "Ru -2.94 0.00 0.25", "Ru -0.01 4.24 0.19", "Ru 0.01 -4.24 0.19", "Al 1.53 2.13 0.09", "Al -1.53 -2.13 0.09", "Al 1.53 -2.13 0.08", "Al -1.53 2.13 0.08", "Al 4.46 -2.09 0.12"]}}, "as_the_other_functionals_relaxed_it": {"rev-vdW-DF2": {"lattice_longer_by_percent": 0.5, "bond_from_its_Ti_to_Ru_ang": 2.13}, "vdW-DF2": {"lattice_longer_by_percent": 2.7, "bond_from_its_Ti_to_Ru_ang": 2.19}}, "orbital_levels_from_the_vacuum_eV": {"about": "An empty level within 1.2 eV of the vacuum is left out.", "r²SCAN+rVV10": {"free_adsorbate": {"highest_filled": -7.85, "lowest_empty": -4.44}}}, "notes_on_the_results": {"doubts": ["It counts as whole, but has 2 Br–Ti bonds stretched by over 18%, and so has gone part of the way to a reaction."]}, "runs_below": "They are those on the slab with its adsorbate, and any that ran out of memory. The references' had like inputs, and are left out with their warnings. The first steps were stopped after six on purpose, which the DFT code can call a failure.", "run_times": ["relaxations with a learned potential, and not DFT (69 atoms): 35 s on one shared H100.", "search for poses with the learned potential PET-MAD-S 1.6.0 and D3 (69 atoms): 796 s on 16 vCPUs (AMD EPYC).", "r²SCAN+rVV10 first steps from several poses in the DFT code, 4 runs (69 atoms): 315 to 639 s each on 8 vCPUs (AMD EPYC).", "r²SCAN+rVV10 relaxation (69 atoms): 118 s on 8 vCPUs (AMD EPYC).", "r²SCAN+rVV10 forces at displaced structures, for vibrations, in the DFT code (69 atoms): 2,909 s on 8 vCPUs (AMD EPYC).", "r²SCAN+rVV10 single point, 3 runs (69 atoms): 193 to 695 s each on 8 vCPUs (AMD EPYC, Intel Xeon).", "rev-vdW-DF2 relaxation, 2 runs (69 atoms): 108 to 131 s each on 8 vCPUs (AMD EPYC, Intel Xeon).", "rev-vdW-DF2 single point, 2 runs (69 atoms): 68 to 123 s each on 8 vCPUs (AMD EPYC, Intel Xeon).", "vdW-DF2 relaxation, 2 runs (69 atoms): 141 to 170 s each on 8 vCPUs (AMD EPYC, Intel Xeon).", "vdW-DF2 single point, 2 runs (69 atoms): 79 to 100 s each on 8 vCPUs (AMD EPYC, Intel Xeon)."]}